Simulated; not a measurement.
{"formula": "LaClF2", "space_group": "Cmcm", "property": "orbital make-up of the electronic states", "method": {"name": "r²SCAN, with Löwdin's projections of the states", "program": "our DFT code", "known_error": "In our tests on 61 crystals, our DFT code and VASP agreed within 0.05 eV on a centre and 1 point on a share nine times in ten, but another choice of orbitals often changes a share by 10 to 60% of itself, and typically moves a centre by 0.1 eV, or by 0.3 for an early metal's d and 0.7 for a metal's p."}, "notes": ["Our DFT code projects the states on free atoms' orbitals, made orthogonal by Löwdin's method, and our own script averages over energy, so counts and shares are approximate.", "A shell's centre is the mean energy of the middle 80% of its filled states, over all its element's atoms, and its marks are the means around their 10% and 90% points. Its count includes its share of the bonds, so a formally empty shell has one too.", "What a shell has below the lowest energy that is counted, as in the 2s bands of N, O and F, is left out, so its count can be short.", "Energies are from the valence-band top, and states are counted down to −12 eV. A shell may have gaps between its marks, so its centre is a mean and needn't be a level. Weight in a distant band can pull a mark far out, and the centre too.", "The shares of the highest filled and the lowest empty state are means over any states that are degenerate with them. Those within 0.3 eV can differ, since a flatter band nearby can outweigh that state.", "The rest of the states lies in shells that aren't named, such as most elements' outer s, or in no orbital, as between the atoms. Most metals' empty p shells aren't projected on, so their neighbours' counts and shares take in part of that weight.", "The d shell of La is wide enough to take in part of the neighbours' states, so its weight in the filled states can be too high.", "The f shell of La is empty in the free atom, so its count is mixed in from other states, and its weight in the filled states depends much on the projection.", "r²SCAN puts the empty f levels of La too low, so their share of the lowest empty states can be too high.", "The remaining notes are on the crystal's structure and ground state.", "The gap of a halide in r²SCAN is typically 25 to 35% too narrow, by our tests."], "values": {"filled_shells": {"La 5d": {"electrons_per_atom": 1.0, "centre_eV": -3.17, "lower_mark_eV": -4.3, "upper_mark_eV": -1.0}, "La 4f": {"electrons_per_atom": 0.2, "centre_eV": -2.59, "lower_mark_eV": -3.9, "upper_mark_eV": -0.8}, "Cl 3p": {"electrons_per_atom": 5.4, "centre_eV": -0.96, "lower_mark_eV": -2.0, "upper_mark_eV": -0.3}, "F 2p": {"electrons_per_atom": 5.5, "centre_eV": -3.17, "lower_mark_eV": -4.2, "upper_mark_eV": -2.3}}, "shares_within_0.3_eV_of_the_valence_band_top_percent": {"Cl 3p": 94, "F 2p": 4, "La 5d": 1, "the rest": 1}, "shares_within_0.3_eV_of_the_conduction_band_bottom_percent": {"La 4f": 97, "La 5d": 2, "F 2p": 1}, "shares_of_the_highest_filled_state_percent": {"Cl 3p": 96, "F 2p": 3, "La 4f": 1}, "shares_of_the_lowest_empty_state_percent": {"La 4f": 96, "La 5d": 2, "F 2p": 1, "the rest": 1}}, "structure": {"cell": {"a": 4.023, "b": 10.323, "c": 7.182}, "sites": [["La", "4c", 0, 0.2312, 0.25], ["Cl", "4c", 0, 0.9483, 0.25], ["F", "8f", 0, 0.3198, 0.5653]], "relaxed_in": "r²SCAN", "starting_structure": "a calculated one, made by putting other elements into a structure from the Materials Project or the Crystallography Open Database and relaxing it with the learned potential PET-OMat"}, "ground_state": {"method": "r²SCAN", "program": "our DFT code", "energy_above_hull_meV_per_atom": 4, "magnetic_order": "none"}, "run_times": {"this_property": ["Our DFT code, r²SCAN single point with density of states (8 atoms, 196 k-points, 1,800-point k-mesh for the density of states): 9 s on 16 vCPUs (AMD EPYC)."]}}